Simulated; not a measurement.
{"formula": "Sc2S3", "space_group": "C2/m", "property": "surface energy and band edges", "of": {"face": "(0 1 0)", "termination": "ScS2, with Sc2S2 at 1.81 Å beneath it as cut"}, "method": {"name": "r²SCAN on a slab, with HSE06 for the band edges that are marked so", "program": "dft", "known_error": "In our tests on ten faces, ionisation energies were on average 0.4 eV off in HSE06 and 0.8 in r²SCAN, and up to 1.1 and 1.7 too low (MgO), and seven faces' affinities 0.3 and 0.4 eV off on average, and up to 0.9 and 1.2; the surface energy is untested."}, "notes": ["The cut breaks 10.4 Sc–S (2.62 Å) bonds per nm², for the two new faces together.", "The slab is bare and stoichiometric. A learned potential (PET-OMat) chose its cut and starting positions, from which r²SCAN relaxed it, with its middle held. A reconstruction may have been missed.", "The remaining notes are on the crystal's structure and ground state.", "The gap in r²SCAN is typically 20 to 30% too narrow, by our tests."], "structure": {"cell": {"a": 6.404, "b": 11.076, "c": 6.37, "beta": 109.55}, "sites": [["Sc", "2a", 0, 0, 0], ["Sc", "2d", 0, 0.5, 0.5], ["Sc", "4g", 0, 0.3328, 0], ["S", "4i", 0.2622, 0, 0.7556], ["S", "8j", 0.2487, 0.338, 0.7595]], "relaxed_in": "r²SCAN", "starting_structure": "a calculated one from the Materials Project", "slab": {"atoms": 40, "thickness_A": 22.2, "surface_cell": {"a": 6.37, "b": 6.4, "gamma": 70.5}}}, "values": {"surface_energy_J_per_m2": 0.58, "ionisation_energy_eV": 5.63, "electron_affinity_eV": 4.32, "ionisation_energy_hse06_eV": 5.94, "electron_affinity_hse06_eV": 4.03, "gap_at_face_eV": 1.31, "tensile_surface_stress_averaged_over_directions_N_per_m": -0.1, "outer_atoms_move_out_from_slab_middle_A": {"S": 0.04, "Sc": -0.28}}, "ground_state": {"method": "r²SCAN", "program": "dft", "energy_above_hull_meV_per_atom": 0, "magnetic_order": "none"}, "run_times": {"this_property": ["The learned potential PET-OMat, first guess at the structure, which DFT may not use (10 atoms): 6 s on 4 vCPUs (Intel Xeon).", "The learned potential PET-OMat, screening and relaxations of candidate slabs, 3 runs (at most 128 atoms): from 30 s (1 face) to 6.7 min (17 faces) on 16 vCPUs, summing to 7.9 min.", "r²SCAN relaxation in a fixed cell, 6 runs (cell with vacuum): from 12 s (30 atoms, 9 k-points, 5 steps) to 29 s (60 atoms, 6 k-points, 5 steps) on 16 vCPUs (AMD EPYC), summing to 1.9 min.", "r²SCAN single point, 7 runs (cell with vacuum): from 10 s (30 atoms, 16 k-points) to 19 s (60 atoms, 6 k-points) on 16 vCPUs (AMD EPYC), summing to 94 s.", "r²SCAN single point, 5 runs: from 9 s (10 atoms, 60 k-points) to 27 s (40 atoms, 4 k-points, cell with vacuum) on 4 vCPUs (AMD EPYC), summing to 77 s.", "r²SCAN single point with band energies, 3 runs (cell with vacuum): from 23 s (40 atoms, 16 k-points, bands at 20 k-points) to 41 s (60 atoms, 6 k-points, bands at 17 k-points) on 16 vCPUs (AMD EPYC), summing to 95 s.", "r²SCAN single point with band energies, 2 runs (10 atoms, bands at 1 k-point): 7 s (36 k-points) and 8 s (80 k-points) on 4 vCPUs (AMD EPYC).", "HSE06 single point with band energies (10 atoms, 80 k-points, bands at 2 k-points): 17 s on 16 vCPUs (AMD EPYC).", "HSE06 single point, 3 runs (4 k-points, cell with vacuum): from 18 s (30 atoms) to 47 s (40 atoms) on 16 vCPUs (AMD EPYC), summing to 1.9 min.", "Together these used 4.1 vCPU-hours.", "These runs were for 3 cuts of its faces together."]}}